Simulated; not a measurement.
{"formula": "C18H15NO4", "space_group": "P-1", "property": "orbital make-up of the electronic states", "method": {"name": "r²SCAN+rVV10, with Löwdin's projections of the states", "program": "our DFT code", "known_error": "In our tests on 61 crystals, our DFT code and VASP agreed within 0.05 eV on a centre and 1 point on a share nine times in ten, but another choice of orbitals often changes a share by 10 to 60% of itself, and typically moves a centre by 0.1 eV, or by 0.3 for an early metal's d and 0.7 for a metal's p."}, "notes": ["Our DFT code projects the states on free atoms' orbitals, made orthogonal by Löwdin's method, and our own script averages over energy, so counts and shares are approximate.", "A shell's centre is the mean energy of the middle 80% of its filled states, over all its element's atoms, and its marks are the means around their 10% and 90% points. Its count includes its share of the bonds, so a formally empty shell has one too.", "Energies are from the valence-band top, and states are counted down to −12 eV. A shell may have gaps between its marks, so its centre is a mean and needn't be a level. Weight in a distant band can pull a mark far out, and the centre too.", "The shares of the highest filled and the lowest empty state are means over any states that are degenerate with them. Those within 0.3 eV can differ, since a flatter band nearby can outweigh that state.", "The rest of the states lies in shells that aren't named, such as most elements' outer s, or in no orbital, as between the atoms.", "The remaining notes are on the crystal's structure and ground state.", "In a crystal of molecules, the gap in r²SCAN+rVV10 was typically 35 to 45% narrower than by G₀W₀ in our tests."], "caution": "Some of these results are doubtful; see the notes after them.", "structure": {"cell": {"a": 5.643, "b": 7.952, "c": 15.499, "alpha": 101.34, "beta": 96.04, "gamma": 91.63}, "sites": [["C", "2i", -0.0022, 0.2397, 0.2006], ["C", "2i", 0.0173, 0.6868, 0.1313], ["C", "2i", 0.0317, 0.9142, 0.3683], ["C", "2i", 0.0447, 0.1891, 0.7122], ["C", "2i", 0.061, 0.6082, 0.6442], ["C", "2i", 0.0758, 0.3621, 0.2767], ["C", "2i", 0.091, 0.7992, 0.2163], ["C", "2i", 0.1246, 0.2114, 0.1272], ["C", "2i", 0.1761, 0.6938, 0.0651], ["C", "2i", 0.249, 0.0117, 0.3793], ["C", "2i", 0.2887, 0.4558, 0.2773], ["C", "2i", 0.3068, 0.8959, 0.2295], ["C", "2i", 0.3364, 0.3085, 0.1289], ["C", "2i", 0.381, 0.7928, 0.0836], ["C", "2i", 0.3893, 0.0026, 0.3105], ["C", "2i", 0.4182, 0.4302, 0.2052], ["C", "2i", 0.4393, 0.186, 0.979], ["C", "2i", 0.5044, 0.2315, 0.4725], ["H", "2i", 0.0076, 0.6932, 0.5987], ["H", "2i", 0.0313, 0.4761, 0.6069], ["H", "2i", 0.0724, 0.0765, 0.5762], ["H", "2i", 0.0576, 0.1159, 0.0697], ["H", "2i", 0.1278, 0.6163, -0.0004], ["H", "2i", 0.1669, 0.837, 0.8033], ["H", "2i", 0.2121, 0.2642, 0.7225], ["H", "2i", 0.2519, 0.6322, 0.6646], ["H", "2i", 0.3515, 0.5551, 0.3346], ["H", "2i", 0.3305, 0.8352, 0.5363], ["H", "2i", 0.3877, 0.6135, 0.9313], ["H", "2i", 0.4186, 0.4942, 0.7945], ["H", "2i", 0.4443, 0.9231, 0.6839], ["H", "2i", 0.4797, 0.3184, 0.4261], ["H", "2i", 0.4879, 0.6971, 0.4598], ["O", "2i", 0.1678, 0.4074, 0.8825], ["O", "2i", 0.2786, 0.0746, 0.9568], ["O", "2i", 0.3043, 0.1129, 0.4606], ["O", "2i", 0.45, 0.8915, 0.1641], ["N", "2i", 0.4738, 0.2976, 0.058]], "relaxed_in": "r²SCAN+rVV10", "starting_structure": "a measured one from the Crystallography Open Database"}, "values": {"filled_shells": {"C 2p": {"electrons_per_atom": 2.7, "centre_eV": -5.34, "lower_mark_eV": -9.6, "upper_mark_eV": -1.3}, "H 1s": {"electrons_per_atom": 0.7, "centre_eV": -6.08, "lower_mark_eV": -9.9, "upper_mark_eV": -3.4}, "O 2p": {"electrons_per_atom": 4.3, "centre_eV": -4.35, "lower_mark_eV": -8.3, "upper_mark_eV": -1.0}, "N 2p": {"electrons_per_atom": 3.6, "centre_eV": -6.04, "lower_mark_eV": -10.4, "upper_mark_eV": -0.9}}, "shares_within_0.3_eV_of_the_valence_band_top_percent": {"C 2p": 67, "N 2p": 18, "O 2p": 11, "H 1s": 3, "the rest": 1}, "shares_within_0.3_eV_of_the_conduction_band_bottom_percent": {"C 2p": 70, "O 2p": 22, "N 2p": 5, "H 1s": 1, "the rest": 3}, "shares_of_the_highest_filled_state_percent": {"C 2p": 67, "N 2p": 21, "O 2p": 9, "H 1s": 3, "the rest": 1}, "shares_of_the_lowest_empty_state_percent": {"C 2p": 70, "O 2p": 20, "N 2p": 6, "H 1s": 1, "the rest": 3}}, "ground_state": {"method": "r²SCAN+rVV10", "program": "our DFT code", "energy_above_hull_meV_per_atom": 211, "magnetic_order": "none"}, "notes_on_the_results": {"notes": ["What a shell has below the lowest energy that is counted, as in the 2s bands of N, O and F, is left out, so its count can be short. That limit may run through a band here, so the marks and centres of N 2p may depend on it."]}, "run_times": {"this_property": ["Our DFT code, r²SCAN+rVV10 single point with density of states (76 atoms, 60 k-points, 280-point k-mesh for the density of states): 7.0 min on 16 vCPUs (Intel Xeon)."]}}